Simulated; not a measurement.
{"formula": "MnCr2MoO8", "space_group": "Cmmm", "property": "plasma frequency and Fermi velocity", "method": {"name": "r²SCAN+U (U = 1.7 eV on Mn, 1 eV on Cr and 2.7 eV on Mo)", "program": "The DFT code and BoltzTraP2 26.3.1", "known_error": "In our tests on 28 metals, its plasma frequencies missed the measured ones by 13% in the median and were mostly too high, most of all in the magnets Fe and FeSn, at 1.7 and 2.6 times the measured."}, "notes": ["BoltzTraP2 interpolated the bands from 14896 irreducible k-points. The sums over the Fermi surface are at 300 K, without spin–orbit coupling. The plasma frequency is Drude's, unscreened. All electrons are taken to have one mean free path λ, which isn't calculated. Correlations that make electrons heavier are left out.", "These figures depend on the U, and this method can leave a real Mott insulator metallic.", "These are the figures of the magnetic order that is given, and can change much with that order.", "The remaining notes are on the crystal's structure and ground state.", "r²SCAN+U can choose the wrong magnetic order, or give one to a crystal that really has none."], "caution": "The crystal's structure or ground state is in some doubt; see the notes after the results.", "structure": {"cell": {"a": 6.33, "b": 6.382, "c": 5.951}, "sites": [["Mn", "2a", 0, 0, 0], ["Cr", "4l", 0, 0.5, 0.2427], ["Mo", "2d", 0, 0, 0.5], ["O", "4g", 0.303, 0, 0], ["O", "4h", 0.3038, 0, 0.5], ["O", "8n", 0, 0.1947, 0.2452]], "relaxed_in": "r²SCAN+U (U = 1.7 eV on Mn, 1 eV on Cr and 2.7 eV on Mo)", "starting_structure": "a calculated one from the Alexandria database"}, "values": {"plasma_frequency_eV": 1.56, "rms_fermi_velocity_1e5_m_per_s": 1.91, "resistivity_times_mean_free_path_1e-16_ohm_m2": 41.8, "lowest_plasma_frequency_eV": 1.12, "highest_plasma_frequency_eV": 1.83, "resistivity_times_mean_free_path_along_best_axis_1e-16_ohm_m2": 32.1, "resistivity_times_mean_free_path_along_worst_axis_1e-16_ohm_m2": 59.9, "spin_polarisation_of_current_percent": 100}, "ground_state": {"method": "r²SCAN+U", "program": "dft", "energy_above_hull_meV_per_atom": 38, "magnetic_order": "ferromagnetic"}, "notes_on_the_results": {"notes": ["The plasma frequency is 1.83 eV along b, 1.64 along c and 1.12 along a, with a root mean square of 1.56.", "The resistivity times λ is 32.1 × 10⁻¹⁶ Ω m² along b, 41.7 along c and 59.9 along a, with a harmonic mean of 41.8.", "The mean plasma frequency is 1.56 eV for the majority spin and 0.00 eV for the minority spin, which add in squares. In these sums the two spins have 0.26 and 0.00 states per eV and atom. With one relaxation time, the current's spin polarisation is 100%, in favour of the majority spin.", "The remaining notes are on the crystal's structure and ground state.", "The crystal comes out as a metal with its U, which suits insulators: a U favours moments, and an order of charges or orbitals that would open a gap can be missed."]}, "run_times": {"this_property": ["r²SCAN+U single point with band energies, 38 runs (12 atoms, 720 k-points, spin-polarised): from 16 s (bands at 123 k-points) to 36 s (bands at 762 k-points) on 16 vCPUs (AMD EPYC), summing to 19 min.", "BoltzTraP2, band interpolation and Boltzmann transport, 4 runs (12 atoms, 4 bands): from 3 s (123 irreducible k-points) to 22 s (1,928 irreducible k-points) on 4 vCPUs, summing to 33 s.", "BoltzTraP2, band interpolation and Boltzmann transport, 2 runs (12 atoms, 4 bands): 1.7 min (5,335 irreducible k-points) and 16 min (14,896 irreducible k-points) on 32 vCPUs (AMD EPYC).", "Together these used 14 vCPU-hours."]}}